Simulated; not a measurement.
{"formula": "Ba2Y2Mn4O11", "space_group": "Cmmm", "property": "relaxed structure and formation energy", "method": {"name": "r²SCAN+U (U = 1.7 eV on Mn)", "program": "dft", "known_error": "On oxides and halides with a U in our tests, it missed measured formation enthalpies by 0.03 eV per atom and volumes by 1% on average. Its competing phases and elements may have used any of our builds. Put on one zero, their energies agreed within 0.13 meV per atom in nine of ten, but about one magnetic run in fifty ended in another state."}, "notes": ["A learned potential took the relaxation's first steps, and DFT finished it. No distortion of lower symmetry was looked for, except any that an order of spins or orbitals brings, so the crystal may be unstable against one.", "The hull is built from a list of measured and predicted phases of these elements, in the same method. Most of those were relaxed by a learned potential and then loosely by DFT, which in a few left the potential's cell as it was.", "The energies of the metals with a U, and of O₂, F₂ and Cl₂, each have a shift that is fitted to measured formation enthalpies.", "A label such as Mn1 counts that element's sites, in the structure's order.", "The formation energy is relative to bcc Ba, hcp Y (ferromagnetic in r²SCAN, unlike the real metal; the moments lower that metal by about 40 meV per Y atom), Mn's fitted energy and O₂'s fitted energy.", "The relaxed crystal is itself among the listed phases, one from the Materials Project.", "Its gap is called direct or indirect in the zone of the magnetic cell, which is twice as large as the crystal's primitive cell and folds its bands.", "In our tests on oxides, the gap in r²SCAN with a U missed measured ones by 0.5 eV on average, and was about as often too wide as too narrow.", "r²SCAN+U can choose the wrong magnetic order, or give one to a crystal that really has none."], "caution": "Some of these results are doubtful; see the notes after them.", "values": {"formation_energy_eV_per_atom": -2.796, "energy_above_hull_meV_per_atom": 20, "band_gap_eV": 1.45, "gap_is_direct": false, "least_direct_gap_eV": 1.65, "density_g_per_cm3": 6.02, "volume_Å3_per_atom": 12.31, "magnetic_order": "antiferromagnetic", "kind_of_order_is_decided_in_this_method": true, "net_moment_μB_per_formula_unit": 0.0, "dimensions_of_bonding": 3, "is_polar": false, "nearest_neighbours_Å": {"Mn–O": 1.89, "Y–O": 2.44, "Ba–O": 2.78}, "neighbours": {"Ba": "12 O at 2.78 to 3.16 Å [BaO₁₂ cuboctahedron]", "Y": "10 O at 2.44 to 2.64 Å", "Mn1": "5 O (2 at 1.90, 2 at 1.92 and 1 at 2.13 Å) [MnO₅ square pyramid]", "Mn2": "6 O (2 at 1.89, 2 at 1.90 and 2 at 2.21 Å) [MnO₆ octahedron, uneven bonds, angles 80 to 100°]", "O1": "2 Mn at 1.89 Å (180° apart) and 4 Y at 2.64 Å", "O2 and O3": "2 Mn at 1.90 to 1.92 Å (161 to 170° apart), 2 Y at 2.52 to 2.62 Å and 2 Ba at 2.90 to 3.16 Å", "O4": "2 Mn at 1.89 and 2.13 Å (180° apart) and 4 Ba at 2.78 Å", "O5": "2 Mn at 1.90 and 2.21 Å (164° apart), 2 Y at 2.44 Å and 2 Ba at 2.98 Å"}, "shortest_distances_of_other_pairs_Å": {"Y–Mn": 3.25, "Ba–Mn": 3.37, "Mn–Mn": 3.38, "Y–Y": 3.68, "Ba–Ba": 3.79, "Ba–Y": 3.81}, "lowest_mixture_of_other_formulas": [{"formula": "YMnO3", "space_group": "P6_3cm", "share_of_atoms": 0.421, "formation_energy_eV_per_atom": -3.046, "structure_is_from": "the Materials Project"}, {"formula": "Ba8Mn8O21", "space_group": "Pm", "share_of_atoms": 0.39, "formation_energy_eV_per_atom": -2.557, "structure_is_from": "the Materials Project"}, {"formula": "BaYMn2O5", "space_group": "P4/mmm", "share_of_atoms": 0.19, "formation_energy_eV_per_atom": -2.836, "structure_is_from": "the Materials Project"}], "energy_above_that_mixture_meV_per_atom": 20}, "structure": {"cell": {"a": 8.126, "b": 15.202, "c": 3.786}, "sites": [["Ba", "4e", 0.25, 0.25, 0], ["Y", "4g", 0.2735, 0, 0], ["Mn", "4j", 0, 0.1113, 0.5], ["Mn", "4j", 0, 0.3758, 0.5], ["O", "2c", 0.5, 0, 0.5], ["O", "4i", 0, 0.0906, 0], ["O", "4i", 0, 0.3865, 0], ["O", "4j", 0, 0.2516, 0.5], ["O", "8q", 0.2324, 0.0991, 0.5]], "relaxed_in": "r²SCAN+U (U = 1.7 eV on Mn)", "before_relaxation": {"source": "a calculated one from the Materials Project", "space_group": "Cmmm", "cell": {"a": 8.185, "b": 15.521, "c": 3.85}, "sites": [["Ba", "4e", 0.25, 0.25, 0], ["Y", "4g", 0.2745, 0, 0], ["Mn", "4j", 0, 0.1138, 0.5], ["Mn", "4j", 0, 0.3758, 0.5], ["O", "2c", 0.5, 0, 0.5], ["O", "4i", 0, 0.0879, 0], ["O", "4i", 0, 0.3879, 0], ["O", "4j", 0, 0.2515, 0.5], ["O", "8q", 0.2335, 0.0993, 0.5]]}}, "notes_on_the_results": {"notes": ["Through its 12 O, Ba shares faces with 4 Ba, 2 Y and 8 Mn, and corners with 4 Ba and 8 Y. Through its 10 O, Y shares faces with 2 Ba, 3 Y and 4 Mn, edges with 1 Y and 4 Mn, and corners with 8 Ba and 2 Y. Through its 5 O, Mn1 shares faces with 4 Ba, edges with 4 Y, and corners with 5 Mn (Mn–O–Mn 161 to 180°). Through its 6 O, Mn2 shares faces with 4 Ba and 4 Y, and corners with 6 Mn (Mn–O–Mn 164 to 180°).", "No other structure of this formula was found to lie lower.", "Occupations of the d shells' natural orbitals, out of 1 for each spin, with U = 1.7 eV on Mn: Mn1, majority 1.00, 0.99 × 2, 0.95, 0.49 and minority 0.26, 0.13, 0.10, 0.09 × 2; Mn2, majority 0.99 × 3, 0.96, 0.45 and minority 0.26, 0.15, 0.11, 0.09, 0.08.", "The electrons with a U may settle in several states, and this is the lowest that a search found in this cell."]}, "run_times": {"relaxation_and_ground_state": ["r²SCAN+U single point, 2 runs (19 atoms, 40 k-points, spin-polarised): 22 s each on 4 vCPUs (AMD EPYC).", "r²SCAN+U search for the lowest filling of the orbitals, 2 runs (spin-polarised, light settings): 20 s (38 atoms, 9 k-points) and 41 s (19 atoms, 12 k-points) on 4 vCPUs (AMD EPYC).", "r²SCAN+U relaxation, 5 runs (spin-polarised): from 26 s (19 atoms, 168 k-points, 5 steps) to 56 s (38 atoms, 48 k-points, 6 steps) on 16 vCPUs (AMD EPYC), summing to 3.0 min.", "r²SCAN+U single point, 9 runs (spin-polarised, light settings): from 26 s to 45 s (both of those: 19 atoms, 84 k-points) on 4 vCPUs (AMD EPYC), summing to 5.1 min.", "r²SCAN+U single point, 27 runs (spin-polarised): from 11 s (19 atoms, 112 k-points, light settings) to 48 s (38 atoms, 96 k-points) on 16 vCPUs, summing to 12 min.", "r²SCAN+U single point with band energies, 3 runs (38 atoms, 96 k-points, spin-polarised): from 40 s (bands at 25 k-points) to 65 s (bands at 60 k-points) on 16 vCPUs (AMD EPYC), summing to 2.8 min.", "Together these used 5.3 vCPU-hours."]}}